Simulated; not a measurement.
{"formula": "Cu4FeGe2S7", "space_group": "C2", "property": "dielectric response", "method": {"name": "r²SCAN finite displacements for the vibrations and the Born charges, by forces and Berry phases, and PBEsol+U (U = 3.5 eV on Fe) perturbation theory for the electronic permittivity, at 0 K, in its magnetic order and averaged over that order's domains", "program": "dft", "known_error": "In our tests on magnetic insulators, nearly all with a U, PBEsol's electronic permittivity on its own structures was typically 17% above the measured one (17 crystals, whose mean errors ran from 5 to 40%), and in CrN, where it stood in as it does here, both permittivities were about 35% above those of one measured film."}, "notes": ["The indices and the reflectance, at normal incidence, hold well below the gap and above the vibrations, and the polarisability is by Clausius and Mossotti's relation. A single permittivity is a mean over directions, and the single index and the reflectance follow from the mean electronic permittivity. The principal indices are listed lowest first, and the birefringence is their spread.", "Tensors have x along a and y in the plane of a and b, and a Born tensor is that of the atom at its site's listed position, with a row for each direction of the field. An element's sites are numbered in the structure's order.", "The listed frequencies are harmonic, at Γ and transverse, with each degenerate set given once. Stability away from Γ wasn't calculated.", "The static permittivity is for a cell that keeps its shape, so it leaves out any part from a piezoelectric strain.", "The remaining notes are on the crystal's structure and ground state.", "r²SCAN can choose the wrong magnetic order, or give one to a crystal that really has none."], "caution": "Some of these results are doubtful; see the notes after them.", "values": {"static_permittivity": 13.2, "electronic_permittivity": 11.5, "ionic_permittivity": 1.75, "refractive_index": 3.39, "principal_refractive_indices": [3.322, 3.351, 3.482], "birefringence": 0.16, "reflectance_below_the_gap": 0.296, "electronic_polarisability_Å3_per_formula_unit": 47.6, "static_permittivity_tensor": [[12.6, 0, 0.5], [0, 12.7, 0], [0.5, 0, 14.3]], "electronic_permittivity_tensor": [[11.2, 0, 0.4], [0, 11.2, 0], [0.4, 0, 11.9]], "born_charges_e": [{"site": "Cu1", "mean": 0.67, "tensor": [[0.69, -0.22, -0.02], [0.36, 0.65, -0.13], [-0.07, -0.03, 0.68]]}, {"site": "Cu2", "mean": 0.63, "tensor": [[0.47, 0.02, -0.04], [-0.01, 0.72, 0.17], [-0.03, -0.25, 0.7]]}, {"site": "Fe", "mean": 1.5, "tensor": [[1.59, 0, 0.1], [0, 1.43, 0], [0.12, 0, 1.49]]}, {"site": "Ge", "mean": 2.94, "tensor": [[2.83, 0.19, 0.01], [-0.1, 2.8, -0.17], [0.01, 0.35, 3.19]]}, {"site": "S1", "mean": -1.78, "tensor": [[-1.0, 0, -0.7], [0, -1.08, 0], [-0.84, 0, -3.27]]}, {"site": "S2", "mean": -1.35, "tensor": [[-1.45, -0.43, 0.17], [-0.36, -1.4, 0.49], [0.08, 0.47, -1.2]]}, {"site": "S3", "mean": -1.35, "tensor": [[-1.18, -0.09, -0.08], [-0.07, -1.53, 0.74], [0.12, 0.58, -1.35]]}, {"site": "S4", "mean": -1.41, "tensor": [[-1.67, -0.38, 0.25], [-0.32, -1.41, 0.12], [0.25, 0.09, -1.15]]}], "infrared_active_frequencies_cm-1": [74, 76, 81, 85, 89, 99, 101, 104, 111, 113, 115, 117, 156, 160, 165, 167, 177, 180, 257, 260, 261, 276, 280, 285, 288, 292, 294, 299, 308, 313, 315, 318, 320, 333, 347, 360, 367, 385, 391], "permittivity_that_each_adds": [0.0, 0.02, 0.0, 0.02, 0.0, 0.0, 0.0, 0.0, 0.0, 0.0, 0.02, 0.0, 0.0, 0.0, 0.01, 0.0, 0.0, 0.0, 0.14, 0.15, 0.25, 0.05, 0.02, 0.05, 0.0, 0.07, 0.01, 0.0, 0.07, 0.13, 0.0, 0.06, 0.05, 0.19, 0.0, 0.15, 0.08, 0.15, 0.04], "other_optical_frequencies_cm-1": [], "highest_polar_longitudinal_frequency_cm-1": 394}, "structure": {"cell": {"a": 11.708, "b": 5.315, "c": 8.343, "beta": 98.55}, "sites": [["Cu", "4c", 0.1422, 0, 0.4335], ["Cu", "4c", 0.2118, 0.5029, 0.1429], ["Fe", "2a", 0, 0.0105, 0], ["Ge", "4c", 0.0754, 0.5195, 0.7167], ["S", "2b", 0, 0.2617, 0.5], ["S", "4c", 0.0705, 0.7556, 0.2168], ["S", "4c", 0.1445, 0.2593, 0.9229], ["S", "4c", 0.2171, 0.7508, 0.6444]], "relaxed_in": "r²SCAN", "starting_structure": "a calculated one from the Open Quantum Materials Database"}, "ground_state": {"method": "r²SCAN", "program": "dft", "energy_above_hull_meV_per_atom": 0, "magnetic_order": "antiferromagnetic"}, "notes_on_the_results": {"notes": ["Perturbation theory here doesn't take r²SCAN with spin, so the electronic permittivity is PBEsol+U's, on the same structure. HSE06 gave no electronic permittivity. The response to a field didn't converge with the k-points of our usual mesh, and no finer one was run. So PBEsol stood in for HSE06, with a U of 3.5 eV on Fe. In our tests PBEsol+U's value was 8 to 34% above HSE06's in seven magnets, and 81% in one with a narrow gap, so it doesn't compare well with another crystal's in HSE06.", "Of the 1.75 that the ions add to the mean permittivity, 0.25 comes from the vibration at 261 cm⁻¹ (kinetic energy 76% S and 17% Cu), 0.19 from that at 333 cm⁻¹ (84% S and 12% Ge) and 0.15 from that at 360 cm⁻¹ (72% S and 28% Ge). The lowest vibration that adds 0.1 or more is at 257 cm⁻¹ (80% S and 13% Cu), and adds 0.14. The polar vibrations' mean frequency, weighted by what each adds and taken over inverse squares, is 300 cm⁻¹. That leaves out those under 257 cm⁻¹, which together add only 0.08.", "The lowest optical vibration's kinetic energy is 62% Cu, 19% S and 16% Ge, and the highest one's 72% S and 28% Ge.", "With so narrow a gap the electronic permittivity can be far off.", "For comparison, the crystal was relaxed again and calculated wholly in PBEsol, with a U of 3.5 eV on Fe. Its volume there is 1.5% smaller. Its gap on the k-mesh is then 0.65 eV. That gives a mean electronic permittivity of 11.74 and a static one of 13.6, with the lowest vibration at 71 cm⁻¹. That relaxation, and any run in PBEsol with phonons or Berry phases, count in this record's times, but not in its values.", "A separate calculation in HSE06, on the structure that is given, and free to go on to a finer k-mesh, gave a mean electronic permittivity of 7.53. HSE06 was usually the nearer to measurement in our tests on magnets, so this record's electronic permittivity and indices may be too high by more than its known error says. But with so narrow a gap HSE06's can be far off too.", "The remaining notes are on the crystal's structure and ground state.", "Without a U, the gap in r²SCAN of a compound with moments on an open d shell can be several times too narrow."]}, "run_times": {"this_property": ["r²SCAN finite-difference Γ-point phonons with their ground state (28 atoms, 60 k-points, spin-polarised): 3.3 h on 16 vCPUs (AMD EPYC).", "r²SCAN single point with Berry-phase polarisation, 85 runs (28 atoms, 120 k-points, spin-polarised): 7.4 to 14 min each on 16 vCPUs, summing to 15 h.", "HSE06 single point (28 atoms, 18 k-points, spin-polarised): 3.2 min on 16 vCPUs (AMD EPYC).", "HSE06 DFPT permittivity and Born charges with their ground state (28 atoms, 18 k-points, spin-polarised): 2.9 h on 32 vCPUs (AMD EPYC).", "PBEsol+U single point, 5 runs (28 atoms, spin-polarised): from 15 s (18 k-points) to 79 s (90 k-points) on 16 vCPUs (AMD EPYC), summing to 3.7 min.", "PBEsol+U search for the lowest filling of the orbitals (28 atoms, 6 k-points, spin-polarised, light settings): 40 s on 4 vCPUs (AMD EPYC).", "PBEsol+U single point with band energies, 4 runs (28 atoms, 90 k-points, spin-polarised): from 46 s (bands at 7 k-points) to 3.5 min (bands at 184 k-points) on 16 vCPUs, summing to 9.0 min.", "PBEsol+U DFPT permittivity and Born charges with their ground state (28 atoms, 90 k-points, spin-polarised): 69 min on 32 vCPUs (Intel Xeon).", "PBEsol+U relaxation (28 atoms, 40 k-points, spin-polarised, 6 steps): 95 s on 16 vCPUs (AMD EPYC).", "PBEsol+U DFPT Γ-point phonons, permittivity and Born charges with their ground state (28 atoms, 90 k-points, further k-points of its own for the field's response, spin-polarised): 61 min on 16 vCPUs (AMD EPYC).", "Together these used 441 vCPU-hours."]}}